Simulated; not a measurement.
{"formula": "Zn2VN3", "space_group": "Cmc2_1", "property": "point defect", "of": {"defect": "interstitial H"}, "method": {"name": "DD-RSH-CAM supercell at one k-point, with the atoms held where r²SCAN left them after a search in PBEsol, and corrected for its size", "program": "Our DFT code for the hybrid's energies, with VASP 6.6.1 for the search and the defect's orbitals, our DFT code for the band gap and the permittivities, and pydefect 0.10.1 for the correction", "known_error": "Hydrogen's levels were 0.13 eV from measured ones on average in eight semiconductors. Those checks against measurement, and any on this hybrid's levels in the notes, took its energies from VASP, and weren't repeated with our DFT code's, which are used here."}, "notes": ["Charges from +1 to −1 were calculated, in a supercell of 72 atoms whose images lie 9.5 Å apart. There, at one mean-value k-point, away from Γ, VASP relaxed 13 defect structures with PBEsol, and then, with r²SCAN, the best at each charge that the defect held. A relaxation stops, often at its first step in the second functional, once it is predicted to gain under 4 meV more in the first or 8 meV in the second, and that gain is counted. One that runs out of steps may have up to 50 meV left. The size correction (after Kumagai and Oba) uses a static permittivity of 14.6 to 17.3 by axis.", "Only its likeliest places were calculated, so a lower one may have been missed. Only the nearest neighbours are listed, so longer bonds may be left out.", "The remaining notes are on the crystal's structure and ground state.", "The gap in r²SCAN is typically 20 to 30% too narrow, by our tests."], "caution": "Some of these results are doubtful; see the notes after them.", "values": {"host_band_gap_eV": 2.76, "stable_charges": [1, 0], "transition_levels": [{"charges": "+1/0", "above_valence_band_eV": 2.23, "below_conduction_band_eV": 0.53}]}, "structure": {"cell": {"a": 9.475, "b": 5.555, "c": 5.225}, "sites": [["Zn", "8b", 0.1665, 0.1642, 0], ["V", "4a", 0, 0.337, 0.4885], ["N", "4a", 0, 0.3548, 0.8453], ["N", "8b", 0.1524, 0.1803, 0.3869]], "relaxed_in": "r²SCAN", "starting_structure": "a calculated one from the Materials Project"}, "ground_state": {"method": "r²SCAN", "program": "our DFT code", "energy_above_hull_meV_per_atom": 0, "magnetic_order": "none"}, "notes_on_the_results": {"notes": ["VASP then ran DD-RSH-CAM on three of the defect's structures and on the perfect cell, with the atoms held. Those are the states that were stable in r²SCAN or might become so, and the hybrid hasn't tested any other charge. The valence-band top is the perfect cell's highest level, moved by r²SCAN's step from its k-point to the true top, and the gap of 2.8 eV is DD-RSH-CAM's by our DFT code. DD-RSH-CAM's share of exact exchange falls from 100% at short range to 12% at long range, which is the inverse of the crystal's electronic permittivity, and is half way between at 0.3 Å. Where a band edge is made of d levels whose shell isn't full, DD-RSH-CAM's gap can be far too wide: by 1 to 3 eV in the monoxides from MnO to NiO (Liu et al., 2020, J. Phys.: Condens. Matter 32, 015502). In our tests it is 0.7 eV too wide in TiO₂, whose shell is empty, and in LiCoO₂, whose cobalt has no moment, it is 6.5 eV where HSE06 gives 4.2. Our DFT code then ran each of VASP's DD-RSH-CAM supercells again, with its own PAW files, starting from VASP's spins, and sought no other spin. The hybrid's energies and forces, the potentials for its size corrections and the perfect cell's levels are all our DFT code's. VASP's runs give only the shapes and heights of the defect's orbitals, which decide whether a state counts, and the atoms' shares of the spin.", "As the Fermi level rises through the gap, the defect's charge goes from +1 to 0. (+1/0) lies 2.23 eV above the valence-band top and 0.53 eV below the conduction-band bottom. No negative state was found to be stable in the gap.", "Counting from the valence-band top, the study from r²SCAN's energies, in HSE06's gap of 2.3 eV, has (+1/0) shallow, about 0.042 eV from the conduction-band bottom by a hydrogen-like model.", "At a charge of +1, it has 1 N at 1.03 Å, and one Zn atom has moved 0.8 Å away from it. At a charge of 0, with one unpaired electron and 77% of the atoms' spin on one V, it has 1 N at 1.04 Å, and one Zn atom has moved 0.8 Å away from it.", "At a charge of 0, DD-RSH-CAM leaves a force of 2.6 eV/Å, net of any in the perfect cell, on an atom, so that state might gain up to some tenths of an eV by relaxing."]}, "run_times": {"this_property": ["Our DFT code, r²SCAN DFPT permittivity and Born charges with their ground state (12 atoms, 5×5×5 k-mesh, further k-points of its own for the field's response): 53 s on 4 vCPUs (Intel Xeon Platinum 8259CL).", "Our DFT code, RPA@r²SCAN dielectric matrix at one q-point with its ground state (12 atoms, 4 k-points, 1,234 empty bands, 150 eV screening cutoff): 16 s on 16 vCPUs (AMD EPYC).", "Our DFT code, DD-RSH-CAM single point (12 atoms, 5×5×5 k-mesh): 47 s on 16 vCPUs (AMD EPYC).", "Our DFT code, DD-RSH-CAM's screened stand-in single point with band energies (12 atoms, 5×5×5 k-mesh, bands at 5 k-points): 1.8 min on 16 vCPUs (AMD EPYC).", "Our DFT code, r²SCAN single point (12 atoms, 72 k-points): 14 s on 4 vCPUs (Intel Xeon).", "Our DFT code, HSE06 single point with band energies (12 atoms, 5×5×5 k-mesh, bands at 5 k-points): 86 s on 16 vCPUs (AMD EPYC).", "Our DFT code, r²SCAN single point with band energies (12 atoms, 126 k-points, bands at 4 k-points): 11 s on 4 vCPUs (Intel Xeon 6975P-C).", "Our DFT code, r²SCAN DFPT Γ-point phonons, permittivity and Born charges with their ground state (12 atoms, 5×5×5 k-mesh, further k-points of its own for the field's response): 2.1 min on 4 vCPUs (Intel Xeon 6975P-C).", "pydefect, finite-size charge corrections, 18 runs: 2 to 3 s each on 4 vCPUs, summing to 43 s.", "Our DFT code, DD-RSH-CAM single point of a supercell, 4 runs (1 k-point): from 4.6 min (73 atoms) to 20 min (73 atoms, spin-polarised) on 4 vCPUs (Intel Xeon), summing to 36 min.", "Its runs, timed or not, include those on the perfect crystal, and the semilocal search for the defect's structures."]}}